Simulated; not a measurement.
{"formula": "K3Sb", "space_group": "Fm-3m", "property": "orbital make-up of the electronic states", "method": {"name": "r²SCAN+rVV10, with Löwdin's projections of the states", "program": "our DFT code", "known_error": "In our tests on 61 crystals, our DFT code and VASP agreed within 0.05 eV on a centre and 1 point on a share nine times in ten, but another choice of orbitals often changes a share by 10 to 60% of itself, and typically moves a centre by 0.1 eV, or by 0.3 for an early metal's d and 0.7 for a metal's p."}, "notes": ["Our DFT code projects the states on free atoms' orbitals, made orthogonal by Löwdin's method, and our own script averages over energy, so counts and shares are approximate.", "A shell's centre is the mean energy of the middle 80% of its filled states, over all its element's atoms, and its marks are the means around their 10% and 90% points. Its count includes its share of the bonds, so a formally empty shell has one too.", "Energies are from the valence-band top, and states are counted down to −17 eV. A shell may have gaps between its marks, so its centre is a mean and needn't be a level. Weight in a distant band can pull a mark far out, and the centre too.", "The shares of the highest filled and the lowest empty state are means over any states that are degenerate with them. Those within 0.3 eV can differ, since a flatter band nearby can outweigh that state.", "These states are calculated without spin–orbit coupling, which would split Sb 5p.", "The remaining notes are on the crystal's structure and ground state.", "The gap in r²SCAN+rVV10 is typically 20 to 30% too narrow, by our tests.", "With spin–orbit coupling a gap in r²SCAN+rVV10 is usually too narrow, so it needn't be nearer the real one than the gap without."], "caution": "Some of these results are doubtful; see the notes after them.", "structure": {"cell": {"a": 8.382}, "sites": [["K", "4a", 0, 0, 0], ["K", "8c", 0.25, 0.25, 0.25], ["Sb", "4b", 0.5, 0.5, 0.5]], "relaxed_in": "r²SCAN+rVV10", "starting_structure": "a measured one from the Crystallography Open Database"}, "values": {"filled_shells": {"K 3p": {"electrons_per_atom": 6.0, "centre_eV": -14.78, "lower_mark_eV": -15.6, "upper_mark_eV": -14.4}, "Sb 5s": {"electrons_per_atom": 1.8, "centre_eV": -7.2, "lower_mark_eV": -7.3, "upper_mark_eV": -7.1}, "Sb 5p": {"electrons_per_atom": 4.8, "centre_eV": -0.33, "lower_mark_eV": -1.0, "upper_mark_eV": -0.1}}, "shares_within_0.3_eV_of_the_valence_band_top_percent": {"Sb 5p": 90, "the rest": 10}, "shares_within_0.3_eV_of_the_conduction_band_bottom_percent": {"Sb 5s": 27, "Sb 5p": 9, "the rest": 64}, "shares_of_the_highest_filled_state_percent": {"Sb 5p": 93, "the rest": 7}, "shares_of_the_lowest_empty_state_percent": {"Sb 5s": 31, "the rest": 69}}, "ground_state": {"method": "r²SCAN+rVV10", "program": "our DFT code", "energy_above_hull_meV_per_atom": 0, "magnetic_order": "none"}, "notes_on_the_results": {"notes": ["The highest energy at which K 3p holds most of the states is −14.37 eV, and the next band begins 6.95 eV above that.", "The rest of the states lies in shells that aren't named, such as most elements' outer s, or in no orbital, as between the atoms. At the conduction-band bottom it is so large that the named shells are a poor description. Most metals' empty p shells aren't projected on, so their neighbours' counts and shares take in part of that weight."]}, "run_times": {"this_property": ["Our DFT code, r²SCAN+rVV10 single point with density of states (4 atoms, 5×5×5 k-mesh, 12×12×12 k-mesh for the density of states): 12 s on 4 vCPUs (AMD EPYC)."]}}